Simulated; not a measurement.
{"material": "amorphous SiO₂/largely crystalline HfO₂ with an oxide layer of 50% Ga and 50% Gd", "family": "dipole layers between amorphous silica and largely crystalline hafnia", "design": {"dopant": "Ga", "codopant": "Gd", "share": 50}, "added_cations_1e14_per_cm2": {"Ga": 3.63, "Gd": 3.63}, "method": "Learned potentials made this structure. NEP89 quenched the two films, and PET-MAD relaxed them, and then, with every mass set to 25 u, melted the middle of the stack at 5000 K, held it at 3200 K for 4.5 ps, cooled it to 1400 K in 9 ps and then to 100 K, and relaxed it. r²SCAN in VASP at 420 eV (PAW, Γ point, dipole correction) then relaxed it for up to 12 steps, towards 0.12 eV/Å. Atoms tagged 0 stayed where the potentials put them, and those tagged 2 moved as one body. A threshold shift is the vacuum step of a blank, which is the same stack with a layer of HfO₂, less this stack's. The learned potential is poor for open 4f shells, so it melted Y in place of Gd, and only the DFT relaxation tells the two apart. There Gd is trivalent, with its 4f electrons held in the core, so their levels are left out of the gap. Our DFT code has no PAW file of Eu, Gd or Yb with 4f in the core, so VASP calculated these cells. The undoped ones are our DFT code's.", "check_against_measurements": "This method missed its check: for six elements, differences between mean shifts were 0.32 V off, where 0.25 was allowed and predicting no change gives 0.44. That supports a large change's direction, and not its size. The other quantities are unchecked. No measured shift was compared for Ga. Measured with Gd alone, in other stacks: about −0.35 V from a cap of unknown dose, though +0.11 V without the gate's silicon overlayer (Caraveo-Frescas et al., Applied Physics Letters, 2012).", "limits": "There is no silicon channel, gate metal or fixed charge, and the layer was put at the interface by hand. The potentials have no explicit long-range electrostatics. PET-MAD's energies favour large dipoles more than r²SCAN's do, so it probably exaggerates differences between layers. The slab's free faces can set its gap. The melt's height is fixed by an assumed volume for each oxide, which the added thickness mostly repeats.", "note": "This is one small glass. Its step scatters from glass to glass by 0.6 to 1.2 V, depending on the layer, so only the mean of many is a prediction. A state's shares are of its weight inside VASP's PAW spheres, and another division would give other shares.", "zero_of_the_shifts": "The blank only adds HfO₂ to HfO₂, which should shift nothing, yet its vacuum step lies 0.26 ± 0.05 V from that of the stack with no layer, for an unknown cause. So the zero of these shifts is unsure by about that much, and those from the blank were mostly more negative than the measured ones. This layer's mean shift is negative from the blank and positive from the stack with no layer, so the calculation doesn't show which way it moves a threshold.", "threshold_shift_of_all_cells_V": {"mean": -0.247, "standard_error": 0.072, "cells": 127, "mean_from_the_stack_with_no_layer": 0.017}, "r2SCAN": {"vacuum_step_hafnia_less_silica_eV": -1.891, "slab_gap_eV": 3.829, "highest_filled_state_shares": {"O": 0.88, "Si": 0.0, "Hf": 0.04, "Ga": 0.03, "Gd": 0.04}, "lowest_empty_state_shares": {"O": 0.13, "Si": 0.0, "Hf": 0.86, "Ga": 0.01, "Gd": 0.0}, "threshold_shift_V": 0.101, "largest_force_left_eV_per_angstrom": 0.22, "dopants": {"Ga": {"effective_coordination_number": 4.05, "oxygen_bond_angstrom": 1.877, "share_of_its_oxygens_on_Si": 0.44, "share_of_its_oxygens_on_Hf": 0.56}, "Gd": {"effective_coordination_number": 5.7, "oxygen_bond_angstrom": 2.302, "share_of_its_oxygens_on_Si": 0.48, "share_of_its_oxygens_on_Hf": 0.65}}, "Si_O_Si_bridges": 40, "oxygens_on_one_Si": 16, "O_O_bonds": 0}, "structure_from_the_learned_potentials": {"cell_angstrom": [10.5, 10.5, 29.0], "elements": "O O Si O Si O Si O O O O Si O Si O O Si O O O O O O Si O O O O Si O O O Si Si Si O O Si O O Si O Si O O Si Si O O Si O Si Si O Si Si O O O O O O O O O O O Si O O Si Si Hf O O Hf O Hf Hf O O O O O O Hf O Hf O O O O O Hf Hf O Hf Hf O O Hf Hf O O Hf Hf Hf O O Hf O Hf O O O O O O Hf Hf O O O Hf O Hf O O O O O O O O O O O O Hf O O O Hf Hf O O Ga O O Gd Gd Ga Gd O O O O O O O Ga Ga O Gd", "tags": "11100011000100101010111111001111011110100100110001010000101110011011010122222211221222221121222212211121121121211122221212121121112111112112112111111111111111111111", "positions_angstrom": [[7.306, 4.81, 10.599], [3.332, 5.978, 10.022], [0.596, 7.381, 11.341], [10.055, 2.446, 9.03], [4.059, 4.326, 6.08], [10.076, 6.903, 7.872], [3.384, 6.622, 11.507], [6.356, 2.357, 10.485], [9.13, 8.247, 5.993], [6.52, 6.773, 7.835], [8.006, 0.011, 5.925], [4.649, 9.107, 10.588], [5.602, 4.932, 6.014], [1.937, 6.441, 5.772], [3.701, 8.212, 11.555], [5.473, 0.71, 6.663], [4.161, 5.589, 14.182], [7.048, 4.171, 8.067], [10.121, 7.969, 16.129], [9.766, 10.467, 7.778], [8.975, 0.832, 10.405], [5.583, 7.998, 9.939], [3.738, 9.757, 9.427], [3.005, 0.699, 9.486], [4.83, 4.06, 9.637], [1.82, 6.507, 12.09], [3.003, 5.303, 5.234], [2.064, 6.485, 7.398], [9.476, 1.807, 11.664], [8.31, 2.419, 12.524], [1.973, 3.769, 9.559], [5.323, 4.526, 14.657], [3.913, 1.186, 6.507], [9.334, 6.594, 16.011], [6.439, 3.845, 9.649], [5.517, 10.316, 11.261], [0.065, 3.126, 11.392], [9.46, 9.825, 6.288], [4.342, 5.877, 12.567], [7.665, 1.368, 8.12], [1.809, 9.397, 6.03], [8.13, 7.591, 9.703], [6.841, 5.403, 7.012], [6.835, 9.361, 8.039], [9.83, 6.479, 11.747], [0.334, 3.628, 9.817], [6.793, 7.977, 8.894], [0.389, 10.054, 5.504], [3.007, 0.001, 5.797], [5.251, 1.435, 11.263], [3.948, 2.685, 5.788], [3.373, 4.572, 9.168], [1.074, 7.456, 8.233], [0.328, 6.162, 5.467], [9.141, 1.09, 8.794], [9.542, 6.713, 6.345], [0.542, 8.898, 11.847], [3.537, 4.511, 7.561], [3.824, 1.65, 10.526], [5.107, 1.758, 12.916], [10.102, 4.998, 9.548], [3.166, 1.264, 7.952], [1.465, 8.93, 7.592], [1.574, 0.434, 10.274], [9.88, 5.527, 14.897], [2.218, 7.992, 5.268], [10.464, 0.809, 12.461], [4.538, 1.229, 14.435], [8.254, 5.712, 6.232], [1.116, 7.518, 9.817], [6.946, 0.243, 7.169], [1.134, 10.414, 11.792], [9.874, 8.818, 23.328], [2.87, 2.32, 21.76], [8.119, 4.724, 23.755], [8.122, 0.91, 22.24], [9.868, 2.323, 21.757], [4.621, 0.91, 22.243], [6.159, 4.026, 19.663], [8.467, 0.877, 20.063], [2.87, 7.568, 21.743], [1.122, 9.962, 23.76], [7.856, 6.284, 20.055], [8.125, 9.967, 23.761], [9.872, 5.041, 21.94], [6.372, 8.819, 23.332], [6.37, 10.295, 21.951], [1.123, 6.156, 22.223], [4.692, 6.82, 15.163], [5.798, 1.664, 15.36], [4.618, 9.966, 23.766], [1.562, 1.047, 20.048], [9.877, 7.569, 21.74], [2.872, 3.574, 23.341], [6.371, 3.577, 23.336], [8.119, 2.281, 23.712], [2.262, 2.89, 19.656], [9.87, 3.575, 23.339], [9.873, 10.295, 21.945], [9.541, 5.483, 17.354], [9.583, 9.2, 19.783], [6.224, 7.493, 19.506], [4.623, 2.279, 23.716], [6.455, 2.311, 18.686], [3.156, 10.255, 19.32], [1.122, 0.909, 22.239], [9.75, 5.552, 19.396], [2.589, 7.113, 17.704], [1.122, 7.52, 23.699], [6.235, 5.796, 16.188], [1.122, 4.718, 23.757], [9.433, 3.648, 16.19], [9.641, 2.223, 17.694], [4.875, 0.251, 17.77], [6.372, 5.042, 21.935], [8.124, 7.526, 23.694], [6.367, 2.321, 21.756], [2.873, 5.039, 21.943], [2.866, 7.096, 19.632], [8.122, 6.159, 22.221], [1.191, 6.035, 20.137], [4.623, 4.723, 23.757], [4.166, 3.476, 19.502], [2.871, 8.817, 23.331], [2.487, 2.412, 17.683], [9.29, 0.554, 16.599], [1.117, 2.276, 23.713], [7.545, 9.048, 19.626], [5.839, 7.376, 17.574], [8.303, 3.932, 19.69], [6.374, 7.572, 21.742], [2.347, 10.494, 12.842], [7.61, 4.271, 15.724], [4.761, 6.087, 20.109], [9.961, 7.535, 18.858], [0.412, 3.692, 19.521], [4.625, 7.525, 23.694], [10.262, 10.018, 18.137], [6.509, 0.36, 18.978], [2.872, 10.293, 21.947], [7.79, 6.926, 15.791], [4.686, 0.77, 20.208], [4.622, 6.158, 22.222], [1.136, 8.512, 17.352], [4.401, 8.61, 19.534], [2.181, 8.405, 15.479], [9.406, 2.455, 19.632], [2.66, 5.115, 14.396], [4.121, 10.19, 14.72], [0.813, 4.802, 13.492], [4.231, 8.679, 16.475], [8.713, 5.956, 10.288], [7.001, 2.952, 14.085], [8.729, 1.957, 15.281], [0.674, 3.318, 15.238], [3.349, 2.14, 15.076], [2.578, 9.93, 17.462], [1.673, 8.785, 19.616], [5.836, 4.657, 17.809], [0.859, 0.436, 15.608], [2.148, 9.932, 14.551], [1.747, 2.033, 15.983], [7.594, 0.039, 17.314], [4.742, 2.479, 17.22]]}, "structure_after_r2SCAN": {"cell_angstrom": [10.5, 10.5, 29.0], "elements": "O O Si O Si O Si O O O O Si O Si O O Si O O O O O O Si O O O O Si O O O Si Si Si O O Si O O Si O Si O O Si Si O O Si O Si Si O Si Si O O O O O O O O O O O Si O O Si Si Hf O O Hf O Hf Hf O O O O O O Hf O Hf O O O O O Hf Hf O Hf Hf O O Hf Hf O O Hf Hf Hf O O Hf O Hf O O O O O O Hf Hf O O O Hf O Hf O O O O O O O O O O O O Hf O O O Hf Hf O O Ga O O Gd Gd Ga Gd O O O O O O O Ga Ga O Gd", "tags": "11100011000100101010111111001111011110100100110001010000101110011011010122222211221222221121222212211121121121211122221212121121112111112112112111111111111111111111", "positions_angstrom": [[7.314, 4.852, 10.598], [3.369, 6.035, 9.966], [0.664, 7.382, 11.346], [10.055, 2.446, 9.03], [4.059, 4.326, 6.08], [10.076, 6.903, 7.872], [3.469, 6.634, 11.466], [6.413, 2.363, 10.348], [9.13, 8.247, 5.993], [6.52, 6.773, 7.835], [8.006, 0.011, 5.925], [4.675, 9.114, 10.578], [5.602, 4.932, 6.014], [1.937, 6.441, 5.772], [3.773, 8.224, 11.596], [5.473, 0.71, 6.663], [4.329, 5.599, 14.094], [7.048, 4.171, 8.067], [10.457, 7.931, 15.826], [9.766, 10.467, 7.778], [9.053, 0.758, 10.384], [5.581, 7.983, 9.929], [3.717, 9.732, 9.438], [3.005, 0.686, 9.46], [4.851, 4.098, 9.655], [1.908, 6.495, 12.044], [3.003, 5.303, 5.234], [2.064, 6.485, 7.398], [9.597, 1.783, 11.58], [8.418, 2.506, 12.299], [2.007, 3.807, 9.536], [5.446, 4.507, 14.635], [3.913, 1.186, 6.507], [9.626, 6.588, 15.709], [6.462, 3.886, 9.632], [5.584, 10.338, 11.156], [0.242, 3.057, 11.342], [9.46, 9.825, 6.288], [4.453, 5.825, 12.46], [7.665, 1.368, 8.12], [1.809, 9.397, 6.03], [8.141, 7.614, 9.692], [6.841, 5.403, 7.012], [6.835, 9.361, 8.039], [9.879, 6.513, 11.73], [0.379, 3.628, 9.78], [6.793, 7.977, 8.894], [0.389, 10.054, 5.504], [3.007, 0.001, 5.797], [5.316, 1.455, 11.129], [3.948, 2.685, 5.788], [3.405, 4.605, 9.158], [1.074, 7.456, 8.233], [0.328, 6.162, 5.467], [9.141, 1.09, 8.794], [9.542, 6.713, 6.345], [0.68, 8.893, 11.88], [3.537, 4.511, 7.561], [3.854, 1.653, 10.457], [5.241, 1.838, 12.742], [10.113, 4.987, 9.561], [3.166, 1.264, 7.952], [1.465, 8.93, 7.592], [1.546, 0.454, 10.183], [10.121, 5.442, 14.644], [2.218, 7.992, 5.268], [10.52, 0.776, 12.436], [4.769, 1.218, 14.23], [8.254, 5.712, 6.232], [1.135, 7.531, 9.811], [6.946, 0.243, 7.169], [1.195, 10.424, 11.714], [10.201, 8.945, 22.99], [3.197, 2.448, 21.421], [8.446, 4.852, 23.417], [8.45, 1.038, 21.902], [10.195, 2.45, 21.418], [4.948, 1.038, 21.905], [6.509, 4.088, 19.386], [8.769, 0.983, 19.763], [3.198, 7.695, 21.405], [1.449, 10.09, 23.422], [8.195, 6.405, 19.744], [8.452, 10.094, 23.423], [10.199, 5.168, 21.602], [6.7, 8.946, 22.994], [6.698, 10.422, 21.613], [1.451, 6.283, 21.885], [4.964, 6.864, 14.945], [6.046, 1.646, 15.126], [4.946, 10.093, 23.428], [1.86, 1.17, 19.761], [10.204, 7.696, 21.402], [3.2, 3.701, 23.003], [6.698, 3.704, 22.998], [8.447, 2.408, 23.374], [2.595, 3.021, 19.389], [10.197, 3.702, 23.0], [10.2, 10.422, 21.606], [9.816, 5.534, 17.083], [9.872, 9.284, 19.467], [6.56, 7.593, 19.191], [4.95, 2.406, 23.378], [6.777, 2.413, 18.373], [3.461, 10.414, 18.95], [1.449, 1.037, 21.9], [10.088, 5.652, 19.093], [2.9, 7.221, 17.401], [1.449, 7.647, 23.361], [6.535, 5.895, 15.954], [1.449, 4.846, 23.418], [9.674, 3.677, 15.952], [9.929, 2.246, 17.413], [5.153, 0.384, 17.482], [6.699, 5.169, 21.597], [8.452, 7.653, 23.356], [6.694, 2.448, 21.418], [3.201, 5.166, 21.604], [3.195, 7.25, 19.312], [8.45, 6.286, 21.883], [1.536, 6.161, 19.819], [4.95, 4.85, 23.419], [4.481, 3.623, 19.212], [3.199, 8.944, 22.993], [2.806, 2.387, 17.489], [9.547, 0.607, 16.293], [1.445, 2.403, 23.375], [7.848, 9.159, 19.322], [6.243, 7.49, 17.267], [8.642, 4.036, 19.399], [6.701, 7.699, 21.404], [2.502, 10.615, 12.624], [7.837, 4.328, 15.549], [5.067, 6.256, 19.811], [10.295, 7.623, 18.562], [0.756, 3.82, 19.182], [4.952, 7.652, 23.356], [10.521, 10.068, 17.817], [6.794, 0.468, 18.658], [3.199, 10.42, 21.609], [8.097, 6.956, 15.437], [4.99, 0.893, 19.887], [4.949, 6.285, 21.884], [1.424, 8.593, 17.024], [4.724, 8.744, 19.118], [2.478, 8.403, 15.204], [9.753, 2.55, 19.322], [2.837, 5.144, 14.362], [4.395, 10.16, 14.397], [1.083, 4.634, 13.305], [4.55, 8.756, 16.242], [8.745, 5.991, 10.299], [7.159, 3.057, 13.884], [8.953, 2.036, 15.028], [0.939, 3.248, 15.101], [3.567, 2.084, 14.897], [2.848, 10.052, 17.109], [2.017, 8.921, 19.273], [6.182, 4.823, 17.605], [1.052, 0.373, 15.366], [2.416, 9.919, 14.285], [1.989, 1.934, 15.844], [7.856, 0.076, 17.002], [5.03, 2.668, 16.908]]}, "run_times": ["melt and quench of 2 cells with the learned potential PET-MAD, 64 runs (164 atoms): 2,057 to 6,006 s each on 4 vCPUs (AMD EPYC, Intel Xeon).", "r²SCAN relaxation in VASP, 128 runs (164 atoms): 803 to 10,857 s each on 16 vCPUs (AMD EPYC, Intel Xeon).", "HSE06 single point in VASP, 4 runs (164 atoms): 1,574 to 2,315 s each on 16 vCPUs (AMD EPYC, Intel Xeon)."]}